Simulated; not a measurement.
{"step": "CH3NH2* → CH2NH2* + H*", "face": "δ-Ni₂Si(100)", "about": "Part of a network of reactions for the thermal atomic layer deposition of Ni2Si on itself. The slab was cut from the crystal at rev-vdW-DF2's lattice (a = 5.016, b = 3.715, c = 7.040 Å), and is 6.9 Å thick, with its lowest 44% of atoms held and Ni outermost. In rev-vdW-DF2 it had the lowest surface energy, by only 1 to 3%, of 57 endings of 9 low-index faces that aren't polar, each in its smallest cell, at chemical potentials midway between those of the film's equilibria with its two neighbouring solids. In rev-vdW-DF2's tests of this slab with Cl, CO and an adatom, a finer k-mesh than the energies' moved an energy of adsorption by up to 0.007 eV (0.5%), a wider cell (where the site was the same) by 0.009 eV (0.7%), and more held layers by 0.07 eV (5.0%), where the percentages are of those energies' mean size. The film is taken to be this form of the crystal, though it may grow in another, or be amorphous.", "method": "Plane-wave PAW DFT in our DFT code. rev-vdW-DF2 made the structures and vibrations, from starts that learned potentials proposed, and r²SCAN+rVV10, optB88-vdW and RPBE are single points on those structures. optB88-vdW is close kin to rev-vdW-DF2, so their agreement shows little, and RPBE has no dispersion, so it binds large fragments too weakly. A star marks what is adsorbed. Each fragment is alone in its cell on a clean face, where a film that grows is crowded and rough. Energies are electronic, with no zero-point energy unless they say so. The slab is Ni48Si24, with its lowest 32 atoms held, in a cell of 1.05 nm² by 25 Å, with a dipole correction. Its k-mesh is 2×2 shifted for structures and 3×3 for energies, which are extrapolated from a Gaussian smearing of 0.2 eV. Each energy had a search for lower electronic states. rev-vdW-DF2's also tested for a magnet, and the other methods have spin only where it found one. Wavenumbers are with the slab held still, so by the reduced mass the stretch of a bond to one of its atoms is too low, by up to about half where that atom is much the lighter. Reactants and products are each at their lowest found, and apart, from runs that aren't among those timed here. Free molecules and solids were relaxed in rev-vdW-DF2 too, in cells and meshes of their own, and each method has one cutoff for them and the slab. Atoms count as bonded within 1.22 times the sum of their covalent radii plus 0.1 Å, and hollows of different stacking aren't told apart.", "search": "The learned potential PET-MAD began 18 scans and 40 guesses with the bonds half made, and refined the lowest, which it also tried at 24 other places. Another learned potential climbed from 32 copies of the lowest tops. DFT tried 3 of the lowest paths, and a lower one may exist. Moves between sites and conformers are taken to be faster than the step. One calculator jumped between all these structures, which is the likely cause of any warning on its trajectory's energy.", "known_errors": ["Against 15 barriers of small molecules on Ru, Rh, Ir and NiAl, derived from measurements (three are those of functionals that match molecular beams, one of them RPBE), the mean absolute error was 0.41 eV (46% of the mean size) in rev-vdW-DF2, 0.50 (55%) in r²SCAN+rVV10, 0.35 (39%) in optB88-vdW and 0.16 (18%) in RPBE. On average rev-vdW-DF2 put the 7 from the gas 0.56 eV (77%) too low, the 5 splittings on the surface 0.29 eV (31%) too low and the 3 recombinations 0.28 eV (22%) too high. In rev-vdW-DF2, 29 differences between them of over 0.2 eV (0.87 on average) were 58% off, and 86% had the right sign. So rev-vdW-DF2 missed our pass mark (0.2 eV and 25%, with differences under 50% off and 85% right in sign). RPBE met it. Trends between faces are barely tested. No measured case had a halogen, a precursor or a large ligand, or was on Mo or a silicide.", "A random 162 steps were searched again on PET-MAD alone, about three times as hard and from another seed. In rev-vdW-DF2 its top was over 0.1 eV lower (about 14% of a typical barrier) in 24, and that much higher in 11. Only 10 of the lower ones were converged saddles that lead to the products, and those were at most 0.5 eV lower.", "As a test of the program alone, VASP made r²SCAN+rVV10 single points on the same structures for 1099 steps of smaller fragments without spin. Its barriers differed from our DFT code's by a mean 0.004 eV (0.6% of their mean size), and by at most 0.03."], "outcome": "The top is a saddle that was converged on DFT's forces, with a negative curvature along its mode. DFT relaxations from its two sides gave the structures before and after it. Those could stop at 0.05 eV/Å, so either may be a shelf and no true minimum.", "top_above_the_reactants_eV": {"rev-vdW-DF2": 1.03, "r²SCAN+rVV10": 1.02, "optB88-vdW": 1.14, "RPBE": 1.23, "range": "0.21 eV, 19% of their mean size (0.12 eV without RPBE)"}, "top_above_the_free_molecule_eV": {"rev-vdW-DF2": -0.4, "r²SCAN+rVV10": -0.56, "optB88-vdW": -0.3, "RPBE": 0.37, "range": "0.93 eV, 228% of their mean size (0.26 eV without RPBE)", "signs": "differ, but only by RPBE's"}, "reaction_energy_eV": {"rev-vdW-DF2": 0.56, "r²SCAN+rVV10": 0.52, "optB88-vdW": 0.64, "RPBE": 0.76, "range": "0.24 eV, 39% of their mean size (0.12 eV without RPBE)", "signs": "agree"}, "rates": {"about": "By transition-state theory, at kT/h over the highest in free energy of the top and the two sides, with no tunnelling, diffusion or count of equivalent paths. Where two fragments meet, a constant is per site, and is to be multiplied by both coverages. The adsorbate's atoms vibrate harmonically on a rigid slab, with imaginary modes and those under 50 cm⁻¹ raised to that, which understates the entropy of what is loosely bound.", "°C": [200, 300, 400], "forward": {"rev-vdW-DF2_zero_point_change_to_the_top_eV": -0.16, "rev-vdW-DF2_prefactor_over_the_top_at_300_°C_per_s": "6.1e+11", "log10_rate_constant_per_s": {"rev-vdW-DF2": [2.5, 4.1, 5.3], "r²SCAN+rVV10": [2.5, 4.2, 5.3], "optB88-vdW": [1.3, 3.1, 4.4], "RPBE": [0.3, 2.4, 3.8], "range": [2.2, 1.8, 1.5], "range_without_RPBE": [1.2, 1.1, 0.9]}}, "backward": {"rev-vdW-DF2_zero_point_change_to_the_top_eV": 0.0, "rev-vdW-DF2_prefactor_over_the_top_at_300_°C_per_s": "8.5e+12", "log10_rate_constant_per_s": {"rev-vdW-DF2": [7.8, 8.8, 9.4], "r²SCAN+rVV10": [7.5, 8.5, 9.2], "optB88-vdW": [7.5, 8.5, 9.2], "RPBE": [7.9, 8.8, 9.4], "range": [0.4, 0.3, 0.2], "range_without_RPBE": [0.3, 0.3, 0.2]}}, "from_the_gas": {"about": "Of an ideal gas that is trapped at every collision, and then either leaves or takes this step, on 15 sites a nm².", "collisions_per_site_and_s_at_10_Pa": [14000.0, 13000.0, 12000.0], "log10_chance_per_collision": {"rev-vdW-DF2": [-0.2, -0.6, -1.0], "r²SCAN+rVV10": [0.0, 0.0, -0.2], "optB88-vdW": [-0.9, -1.4, -1.7], "RPBE": [-7.9, -7.2, -6.7], "range": [7.9, 7.2, 6.5], "range_without_RPBE": [0.9, 1.4, 1.5]}}}, "in_rev-vdW-DF2": {"apart": {"CH3NH2*": "N to 1 Ni", "CH2NH2*": "C to 1 Ni; N to 1 Ni", "H*": "H to 2 Ni"}, "along_the_path": {"before": {"eV_against_the_top_on_the_structures_mesh": -1.03, "parting_C1–H2_Å": 1.1, "bonded": "N to 1 Ni"}, "top": {"eV_against_the_top_on_the_structures_mesh": 0.0, "parting_C1–H2_Å": 1.62, "bonded": "C to 1 Ni; H to 1 Ni; N to 1 Ni"}, "after": {"eV_against_the_top_on_the_structures_mesh": -0.51, "parting_C1–H2_Å": 2.57, "bonded": "C to 1 Ni; H to 2 Ni; N to 1 Ni"}}, "at_the_top": {"bonds_to_the_slab_Å": {"C1–Ni(s)": [2.09], "H2–Ni(s)": [1.51], "N5–Ni(s)": [2.03]}, "own_bonds_Å": {"C1–H3": 1.09, "C1–H4": 1.1, "C1–N5": 1.49, "N5–H6": 1.03, "N5–H7": 1.03}, "bader_charge_e": -0.08, "bader_charges_e": {"C1": 0.14, "H2": -0.04, "H3": 0.04, "H4": 0.01, "N5": -0.97, "H6": 0.37, "H7": 0.37}, "work_function_eV": {"clean": 4.95, "with_it": 4.04}, "d_band_centre_of_the_bonded_atoms_when_clean_eV": -1.34, "largest_move_of_a_slab_atom_Å": 0.43, "wavenumbers_cm-1": "952i 100 156 202 337 407 514 590 757 929 1008 1037 1179 1266 1425 1571 1849 2961 3035 3329 3395", "structure_Å": "C1 0.00 0.00 1.90; H2 0.36 1.34 1.06; H3 -0.80 -0.75 1.92; H4 -0.07 0.61 2.81; N5 1.31 -0.71 1.83; H6 1.35 -1.43 2.57; H7 2.07 -0.05 2.02; Ni(s) -0.66 0.80 0.08; Ni(s) 1.82 -1.56 0.06"}}, "notes": ["No barrier was sought between the gas and its adsorbed state."], "run_times": ["a search for a fragment's poses with the learned potential PET-MAD (79 atoms): 163 s on 16 vCPUs (AMD EPYC).", "a search for a step's saddles with the learned potential PET-MAD (79 atoms): 797 s on 16 vCPUs (AMD EPYC).", "rev-vdW-DF2 search for a saddle and its ends in our DFT code, with the learned potential PET-MAD choosing the steps, 2 runs (79 atoms): 390 to 686 s each on 16 vCPUs (AMD EPYC, Intel Xeon).", "rev-vdW-DF2 relaxation of a slab in our DFT code (72 atoms): 23 s on 16 vCPUs (AMD EPYC).", "rev-vdW-DF2 single point on a slab in our DFT code, with a search for lower electronic states, 3 runs (72 to 79 atoms): 17 to 393 s each on 16 vCPUs (AMD EPYC, Intel Xeon).", "r²SCAN+rVV10 single point on a slab in our DFT code, with a search for lower electronic states, 2 runs (72 to 79 atoms): 100 to 143 s each on 16 vCPUs (AMD EPYC).", "optB88-vdW single point on a slab in our DFT code, with a search for lower electronic states, 2 runs (72 to 79 atoms): 37 to 54 s each on 16 vCPUs (AMD EPYC).", "RPBE single point on a slab in our DFT code, with a search for lower electronic states, 2 runs (72 to 79 atoms): 30 to 47 s each on 16 vCPUs (AMD EPYC).", "searches for saddles and their ends with a learned potential, and not DFT (79 atoms): 22 s on one shared H100.", "rev-vdW-DF2 force constants of an adsorbate by finite differences in our DFT code, 2 runs (79 atoms): 443 to 557 s each on 16 vCPUs (AMD EPYC)."]}